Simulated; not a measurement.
{"formula": "Cs4B2S5", "space_group": "Cm", "property": "band gap", "method": {"name": "HSE06, without phonons or spin–orbit coupling, but for the values that name the coupling", "program": "dft", "known_error": "In our tests on 150 semiconductors to which it gave 1 to 4 eV, HSE06 missed the measured gap by 0.3 eV on average, and was up to about 1 eV too narrow in ionic ones."}, "notes": ["HSE06's band edges were sought on its k-mesh, at points where the ground state's bands lie at or near their edges, and where its own levels pointed to a narrower gap. So a place that symmetry doesn't fix is usually taken from those bands, and is only rough.", "Coordinates of k are in the reciprocal axes of the conventional cell."], "values": {"band_gap_eV": 2.75, "gap_type": "indirect", "valence_top_at": "near k = (0.19, 0, 0.23)", "conduction_bottom_at": "zone-boundary point k = (1, 0, −0.5)", "least_direct_gap_eV": 2.96, "least_direct_gap_at": "zone-boundary point k = (1, 0, −0.5)", "band_gap_with_spin_orbit_eV": 2.74}, "structure": {"cell": {"a": 11.63, "b": 7.331, "c": 8.706, "beta": 96.03}, "sites": [["Cs", "2a", 0, 0, 0], ["Cs", "2a", 0.1883, 0, 0.5085], ["Cs", "2a", 0.4587, 0, 0.3027], ["Cs", "2a", 0.6527, 0, 0.8092], ["B", "2a", 0.7684, 0, 0.2327], ["B", "2a", 0.9041, 0, 0.5675], ["S", "2a", 0.9178, 0, 0.3501], ["S", "4b", 0.2097, 0.2823, 0.1734], ["S", "4b", 0.4072, 0.2809, 0.6603]], "relaxed_in": "r²SCAN+rVV10", "starting_structure": "a calculated one from the Alexandria database"}, "ground_state": {"method": "r²SCAN+rVV10", "program": "dft", "energy_above_hull_meV_per_atom": 59, "band_gap_eV": 2.01, "magnetic_order": "none"}, "notes_on_the_results": {"notes": ["The gap with spin–orbit coupling is HSE06's, less the 0.01 eV that the coupling takes from the gap in r²SCAN on this structure."]}, "run_times": {"this_property": ["HSE06 single point with band energies (11 atoms, 36 k-points, bands at 4 k-points): 37 s on 16 vCPUs (Intel Xeon).", "r²SCAN single point, 2 runs (11 atoms): 14 s (36 k-points) and 35 s (128 k-points) on 4 vCPUs (Intel Xeon).", "r²SCAN single point with band energies (11 atoms, 36 k-points, bands at 61 k-points): 12 s on 16 vCPUs (Intel Xeon).", "r²SCAN single point with band energies, 2 runs (11 atoms, 36 k-points): 18 s (bands at 11 k-points) and 20 s (bands at 22 k-points) on 4 vCPUs (Intel Xeon).", "r²SCAN+SOC single point with band energies (11 atoms, 36 k-points, with a search for the band edges over many further k-points): 71 s on 16 vCPUs (Intel Xeon).", "Together these used 38 vCPU-minutes.", "Of these, the runs added for a study of the band edges with spin–orbit coupling (methods run: r²SCAN, r²SCAN+SOC) used 28 vCPU-minutes.", "A calculation may also rest on runs that weren't added for it."]}}